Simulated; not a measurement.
{"formula": "SrPbGeO4", "space_group": "P2_12_12_1", "property": "lattice thermal conductivity", "of": {"temperature_K": 600}, "method": {"name": "the phonons' Boltzmann equation with three-phonon, four-phonon and isotope scattering, and wave-like tunnelling between branches, on forces from r²SCAN", "program": "The DFT code, phono3py 4.13 and FourPhonon 1.3, with our own scripts for the force constants", "known_error": "In our test of r²SCAN near 300 K on 7 crystals with such strongly damped phonons, it was typically a factor of 1.4 from the measured value, and mostly too low."}, "notes": ["The crystal is taken as perfectly ordered, and any mixing of its elements on one kind of site, as in a solid solution, would usually lower the conductivity, and greatly if their masses differ widely.", "The conductivity is a mean over directions, for the perfect lattice as it is at 0 K, whether or not that survives to this temperature.", "The force constants were fitted to the forces in 70 randomly displaced supercells, with Born charges found by perturbation theory with r²SCAN.", "The strongest bonds set the cubic forces' share, which says little of a loosely held atom.", "The carriers' medians are weighted by the heat that each mode carries, and that of the free path needn't be the product of the other two. These medians follow whichever modes still carry the heat, so more scattering can raise them.", "Branches are counted from the lowest at each wavevector.", "The phonons' mesh has 175 wavevectors, and a listed mode's share of the heat is that of all its equivalent wavevectors together. The modes nearest Γ also stand for the longer waves that the mesh misses, so their shares, and those of the lowest frequencies, depend on the mesh. The four-phonon rates are sampled at random, so the lifetime and share of a mode that is scattered mostly that way can be far off.", "Tunnelling between branches is in the conductivity, and is left out of the shares of the heat and of the medians.", "Wavevectors q are in the reciprocal axes of the conventional cell.", "The vibrations are calculated without spin–orbit coupling, which can shift them with such heavy atoms.", "The remaining notes are on the crystal's structure and ground state.", "The gap in r²SCAN is typically 20 to 30% too narrow, by our tests.", "With spin–orbit coupling a gap in r²SCAN is usually too narrow, so it needn't be nearer the real one than the gap without."], "caution": "Some of these results are doubtful; see the notes after them.", "structure": {"cell": {"a": 6.008, "b": 7.323, "c": 9.966}, "sites": [["Sr", "4a", 0.0209, 0.2484, 0.2075], ["Pb", "4a", 0.0681, 0.4371, 0.592], ["Ge", "4a", 0.0247, 0.9634, 0.587], ["O", "4a", 0.0458, 0.5607, 0.0693], ["O", "4a", 0.1075, 0.7374, 0.5499], ["O", "4a", 0.2114, 0.4898, 0.8082], ["O", "4a", 0.2493, 0.9455, 0.1738]], "relaxed_in": "r²SCAN", "starting_structure": "a calculated one from the Materials Project"}, "values": {"conductivity_W_per_m_K": 0.97, "conductivity_by_axis_W_per_m_K": {"a": 0.94, "b": 0.91, "c": 1.0}, "isotopically_pure_conductivity_W_per_m_K": 0.97, "conductivity_in_100_nm_grains_W_per_m_K": 0.87, "conductivity_by_axis_within_one_100_nm_grain_W_per_m_K": {"a": 0.85, "b": 0.84, "c": 0.92}, "frequency_below_which_heat_is_carried_in_100_nm_grains_cm-1": {"50%": 35, "90%": 218}, "percent_of_heat_by_the_lowest_three_branches_in_100_nm_grains": 70, "lattice_thermal_diffusivity_mm2_per_s": 0.39, "isochoric_heat_capacity_MJ_per_m3_K": 2.48, "heat_carriers": {"median_free_path_nm": 15, "median_speed_km_per_s": 2.0, "median_lifetime_ps": 7.3, "percent_of_heat_capacity_that_carries_half_the_heat": 0.33}, "frequency_below_which_heat_is_carried_cm-1": {"50%": 32, "90%": 163}, "percent_of_heat_by_frequency_cm-1": {"0 to 50": 76, "50 to 100": 10, "100 to 150": 4, "150 to 200": 2, "200 to 250": 2, "250 to 300": 0, "300 to 350": 1, "350 to 400": 1, "over 400": 5}, "percent_of_heat_by_branch": {"1": 26, "2": 29, "3": 20, "4": 1, "5": 1, "6": 0, "7 to 84": 22}, "modes_that_carry_the_most_heat": [{"branch": 3, "at": "q = (1/7, 0, 0)", "equivalent_wavevectors": 2, "frequency_cm-1": 31, "speed_km_per_s": 3.4, "lifetime_ps": 12, "percent_of_heat": 5.1}, {"branch": 3, "at": "q = (0, 0, 1/5)", "equivalent_wavevectors": 2, "frequency_cm-1": 30, "speed_km_per_s": 4.2, "lifetime_ps": 10, "percent_of_heat": 5.1}, {"branch": 1, "at": "q = (0, 0, 1/5)", "equivalent_wavevectors": 2, "frequency_cm-1": 16, "speed_km_per_s": 2.5, "lifetime_ps": 22, "percent_of_heat": 3.8}, {"branch": 2, "at": "q = (0, 1/5, 1/5)", "equivalent_wavevectors": 4, "frequency_cm-1": 27, "speed_km_per_s": 2.1, "lifetime_ps": 13, "percent_of_heat": 3.6}, {"branch": 2, "at": "q = (0, 0, 1/5)", "equivalent_wavevectors": 2, "frequency_cm-1": 18, "speed_km_per_s": 2.5, "lifetime_ps": 20, "percent_of_heat": 3.5}, {"branch": 3, "at": "q = (0, 1/5, 0)", "equivalent_wavevectors": 2, "frequency_cm-1": 34, "speed_km_per_s": 3.2, "lifetime_ps": 7.6, "percent_of_heat": 3.4}, {"branch": 2, "at": "q = (1/7, 1/5, 1/5)", "equivalent_wavevectors": 8, "frequency_cm-1": 33, "speed_km_per_s": 2.0, "lifetime_ps": 7.5, "percent_of_heat": 3.3}, {"branch": 1, "at": "q = (1/7, 1/5, 0)", "equivalent_wavevectors": 4, "frequency_cm-1": 28, "speed_km_per_s": 2.0, "lifetime_ps": 11, "percent_of_heat": 3.0}], "heat_capacity_weighted_anharmonic_linewidth_percent_of_frequency": 7.4, "cubic_forces_at_classical_thermal_displacements_percent_of_harmonic": 24, "four_phonon_percent_of_heat_carrying_phonons_scattering": 19, "tunnelling_percent_of_conductivity": 43}, "ground_state": {"method": "r²SCAN", "program": "dft", "energy_above_hull_meV_per_atom": 0, "magnetic_order": "none"}, "notes_on_the_results": {"notes": ["The conductivity would be 15% higher without four-phonon scattering, and unchanged in the relaxation-time approximation.", "Our own correction for the longest sound waves, which phono3py's mesh samples poorly, gives 12% of the conductivity.", "The grains' walls are taken to scatter every phonon. The conductivity in grains includes 0.42 W/(m K) of tunnelling, which was calculated again with the walls' scattering added to the modes' widths. The values by axis within one grain include tunnelling.", "Tunnelling isn't calculated again for the mean values without four-phonon scattering and with one isotope of each element, but is held at 0.42 W/(m K).", "By the fitted force constants, the lowest optical mode at Γ is 46 cm⁻¹, with 89% of its kinetic energy on Pb; and the lowest mode of the waves that double the cell, at q = (0, 0, 1/2), is 37 cm⁻¹, moving the atoms mostly along b, with 63% of its kinetic energy on Pb, 14% on Ge, 13% on Sr and 11% on O. Under 40 cm⁻¹ the fit can be off by tens of cm⁻¹, and can hide a weak instability. A mode can be low because its atoms are heavy, so these shares needn't show which atom is held most loosely.", "At 600 K its phonons are strongly damped. Heat then also shifts their frequencies, which is left out, and can change the value by a third or more.", "A separate calculation of its harmonic spectrum, by frozen waves, found no imaginary mode at its own wavevectors."]}, "run_times": {"this_property": ["Drawing of randomly displaced supercells: 3 s on 4 vCPUs (AMD EPYC).", "r²SCAN single point, 70 runs: from 7 s (112 atoms, 2 k-points) to 41 s (140 atoms, 6 k-points) on 16 vCPUs (AMD EPYC), summing to 23 min.", "r²SCAN single point, 4 runs (84 atoms, 2 k-points): 24 to 27 s each on 4 vCPUs (AMD EPYC), summing to 1.8 min.", "r²SCAN DFPT permittivity and Born charges with their ground state (28 atoms, 24 k-points, further k-points of its own for the field's response): 2.5 min on 4 vCPUs (Intel Xeon 6975P-C).", "phono3py and FourPhonon, phonon Boltzmann transport with three-phonon scattering and randomly sampled four-phonon processes, after a fit of force constants to given forces (28 atoms, 175 three-phonon q-points): 7.7 min on 16 vCPUs (AMD EPYC).", "Together these used 8.6 vCPU-hours."]}}